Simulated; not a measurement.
{"formula": "AgAlSnSe4", "space_group": "I-4", "property": "dielectric response", "method": {"name": "r²SCAN perturbation theory for the field, and r²SCAN+rVV10 finite displacements for the vibrations, at 0 K", "program": "dft", "known_error": "In our tests against measurements, in r²SCAN, electronic permittivities over 5, in transition metals' compounds, were typically 16% too high (12 crystals), and static ones under 20 in those compounds were 13% off (10, mostly measured at room temperature)."}, "notes": ["The indices and the reflectance, at normal incidence, hold well below the gap and above the vibrations, and the polarisability is by Clausius and Mossotti's relation. A single permittivity is a mean over directions, and the single index and the reflectance follow from the mean electronic permittivity. The principal indices are listed lowest first, and the birefringence is their spread.", "Tensors have x along a and y in the plane of a and b, and a Born tensor is that of the atom at its site's listed position, with a row for each direction of the field.", "The listed frequencies are harmonic, at Γ and transverse, with each degenerate set given once. Stability away from Γ wasn't calculated.", "The static permittivity is for a cell that keeps its shape, so it leaves out any part from a piezoelectric strain.", "The values leave out spin–orbit coupling.", "The remaining notes are on the crystal's structure and ground state.", "r²SCAN+rVV10 puts Cu's and Ag's filled d levels too high, so such a compound's gap is typically 0.6 to 1.1 eV too narrow, and can close."], "structure": {"cell": {"a": 5.907, "c": 10.712}, "sites": [["Ag", "2a", 0, 0, 0], ["Al", "2c", 0, 0.5, 0.25], ["Sn", "2b", 0, 0, 0.5], ["Se", "8g", 0.2465, 0.2402, 0.3563]], "relaxed_in": "r²SCAN+rVV10", "starting_structure": "a calculated one from the Materials Project"}, "values": {"static_permittivity": 9.72, "electronic_permittivity": 7.1, "ionic_permittivity": 2.62, "refractive_index": 2.66, "principal_refractive_indices": [2.657, 2.668, 2.668], "birefringence": 0.011, "reflectance_below_the_gap": 0.206, "electronic_polarisability_Å3_per_formula_unit": 29.9, "static_permittivity_tensor": [[9.47, 0, 0], [0, 9.47, 0], [0, 0, 10.2]], "electronic_permittivity_tensor": [[7.12, 0, 0], [0, 7.12, 0], [0, 0, 7.06]], "born_charges_e": [{"site": "Ag", "mean": 1.08, "tensor": [[1.16, 0.02, 0], [-0.02, 1.16, 0], [0, 0, 0.91]]}, {"site": "Al", "mean": 2.51, "tensor": [[2.42, 0.73, 0], [-0.73, 2.42, 0], [0, 0, 2.69]]}, {"site": "Sn", "mean": 3.04, "tensor": [[2.95, -0.52, 0], [0.52, 2.95, 0], [0, 0, 3.21]]}, {"site": "Se", "mean": -1.66, "tensor": [[-1.33, -0.2, -0.16], [-0.08, -1.93, 0.61], [-0.51, 0.56, -1.7]]}], "infrared_active_frequencies_cm-1": [46, 61, 93, 127, 147, 154, 229, 241, 300, 366], "permittivity_that_each_adds": [0.29, 0.14, 0.22, 0.12, 0.21, 0.29, 0.47, 0.19, 0.29, 0.39], "other_optical_frequencies_cm-1": [128, 173, 205], "highest_polar_longitudinal_frequency_cm-1": 382}, "ground_state": {"method": "r²SCAN+rVV10", "program": "dft", "energy_above_hull_meV_per_atom": 14, "magnetic_order": "none"}, "notes_on_the_results": {"notes": ["Of the 2.62 that the ions add to the mean permittivity, 0.47 comes from the vibration at 229 cm⁻¹ (kinetic energy 60% Se and 40% Sn), 0.39 from that at 366 cm⁻¹ (83% Al and 16% Se) and 0.29 from that at 300 cm⁻¹ (81% Al and 17% Se). The lowest vibration that adds 0.1 or more is at 46 cm⁻¹ (48% Se and 45% Ag), and adds 0.29. The polar vibrations' mean frequency, weighted by what each adds and taken over inverse squares, is 103 cm⁻¹.", "The lowest optical vibration's kinetic energy is 48% Se and 45% Ag, and the highest one's 83% Al and 16% Se."]}, "run_times": {"this_property": ["r²SCAN+rVV10 finite-difference Γ-point phonons with their ground state (7 atoms, 75 k-points): 38 s on 16 vCPUs (AMD EPYC).", "r²SCAN DFPT permittivity and Born charges with their ground state (7 atoms, 75 k-points, 6×6×6 k-mesh for the density and further k-points of its own for the field's response): 30 s on 16 vCPUs (AMD EPYC).", "Together these used 18 vCPU-minutes."]}}